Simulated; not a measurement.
{"formula": "CaZrO3", "space_group": "Pm-3m", "property": "relaxed structure and ground state", "method": {"name": "r²SCAN", "program": "ABINIT 10.8.3", "in_general": "The crystal is relaxed with density functional theory in ABINIT, a plane-wave PAW code, using r²SCAN, a meta-GGA functional, with spin. DFT starts from a learned potential's guess (PET-MAD or PET-OMat) where that lies near the starting structure, and from the starting structure too where the guess goes far. A few collinear magnetic orders are tried wherever a moment survives, and the relaxation keeps the starting symmetry unless such an order lowers it. All this is at 0 K, for perfectly ordered crystals, without zero-point energy, spin–orbit coupling, a Hubbard U or long-range dispersion forces. ABINIT's PAW files are the JTH set, which was made with PBE.", "caveats": ["With this program's PAW files, the formation energies of some oxides, nitrides and fluorides lay 0.04 to 0.07 eV per atom from another program's in tests."]}, "values": {"volume_Å3_per_atom": 13.88, "density_g_per_cm3": 4.29, "formation_energy_eV_per_atom": -3.402, "band_gap_eV": 3.89, "least_direct_gap_eV": 4.22, "magnetic_order": "none"}, "structure": {"cell": {"a": 4.11}, "sites": [["Ca", "1a", 0, 0, 0], ["Zr", "1b", 0.5, 0.5, 0.5], ["O", "3c", 0, 0.5, 0.5]], "relaxed_in": "r²SCAN", "starting_structure": "a calculated one from the Materials Project", "before_relaxation": {"space_group": "Pm-3m", "cell": {"a": 4.137}, "sites": [["Ca", "1a", 0, 0, 0], ["Zr", "1b", 0.5, 0.5, 0.5], ["O", "3c", 0, 0.5, 0.5]]}}, "notes_on_the_results": {"notes": ["Relaxed CaZrO₃: space group Pm-3m, 5 atoms in the primitive cell, 13.88 Å³ per atom, 4.29 g/cm³", "Neighbours: Ca has 12 O at 2.91 Å [CaO₁₂ cuboctahedron]. Zr has 6 O at 2.05 Å [ZrO₆ octahedron]. O has 2 Zr at 2.05 Å (180° apart) and 4 Ca at 2.91 Å. The shortest Ca–Zr distance is 3.56 Å.", "Formation energy: −3.402 eV per atom, from fcc Ca (space group Fm-3m), ω-Zr (space group P6/mmm, lower in r²SCAN than its usual form) and O₂ molecules.", "Magnetism: no moments survive from a start with parallel spins.", "Band gap (r²SCAN): 3.89 eV, indirect, from R to Γ. The least direct gap is 4.22 eV, at Γ."], "on_the_method": {"caveats": ["At room temperature the crystal is orthorhombic, so a measurement may be of that form and not of this one."]}}, "run_times": {"this_calculation": ["The learned potential PET-MAD, first guess at the structure, which DFT may not use (5 atoms): 21 s on 4 vCPUs (AMD EPYC).", "ABINIT, r²SCAN single point, 2 runs (5 atoms): 36 s (5×5×5 k-mesh, spin-polarised, light settings) and 36 s (250 k-points) on 16 vCPUs (AMD EPYC).", "The learned potential PET-OMat, finite-difference Hessian to precondition DFT's relaxation (5 atoms): 16 s on 4 vCPUs (AMD EPYC).", "ABINIT, r²SCAN relaxation (5 atoms, 5×5×5 k-mesh, 2 steps): 42 s on 16 vCPUs (AMD EPYC).", "ABINIT, r²SCAN single point with band energies (5 atoms, 128 k-points, bands at 52 k-points): 44 s on 16 vCPUs (AMD EPYC).", "Together these used 45 vCPU-minutes."]}}